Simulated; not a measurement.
{"formula": "Pb2Ti3O8", "space_group": "C2/m", "property": "a calculation that gave no result", "of": {"calculation": "a search for hops corrected by DFT", "settings": {"ion": "Pb", "by": "interstitial", "directions": 3}}, "method": {"name": "a search for hops corrected by DFT, for the crystal as relaxed in r²SCAN+rVV10", "program": "UPET 0.3.1, and the DFT code"}, "notes": ["The remaining notes are on the crystal's structure and ground state.", "The gap in r²SCAN+rVV10 is typically 20 to 30% too narrow, by our tests."], "structure": {"cell": {"a": 12.214, "b": 5.999, "c": 5.133, "beta": 109.71}, "sites": [["Pb", "4i", 0.2933, 0, 0.8368], ["Ti", "2a", 0, 0, 0], ["Ti", "4h", 0, 0.2591, 0.5], ["O", "4i", 0.0874, 0, 0.3974], ["O", "4i", 0.4022, 0, 0.5365], ["O", "8j", 0.0905, 0.2273, 0.8908]], "relaxed_in": "r²SCAN+rVV10", "starting_structure": "a calculated one, made by putting other elements into a structure from the Materials Project or the Crystallography Open Database and relaxing it with the learned potential PET-OMat"}, "ground_state": {"method": "r²SCAN+rVV10", "program": "dft", "energy_above_hull_meV_per_atom": 39, "magnetic_order": "none"}, "notes_on_the_results": {"notes": ["No barrier is given for interstitial Pb in all three directions, since one candidate hop's saddle wasn't reached or wasn't sought, and the learned potential's rough energy halfway along it, 2.09 eV in this supercell, leaves open that this hop gives a lower path, once 0.28 eV is allowed for that energy's error. The search ran in the learned potential PET-OMat, in a supercell of 78 atoms that repeats every 10.3 Å, with the crystal's lattice held. The interstitial is made by adding Pb²⁺, against a uniform background charge. As the potential relaxes it in this supercell, without DFT, the interstitial can rest in several forms. Form A is a pair of Pb atoms 3.05 Å apart that share one Pb site. Form B, which is 0.03 eV higher, is a pair of Pb atoms 3.02 Å apart that share one Pb site. Form C, which is 0.12 eV higher, is at (0.73, 0.50, 0.24), with 4 O at 2.26 to 2.46 Å, 2 more O at 2.96 Å, 3 Ti at 3.06 to 3.56 Å and 4 Pb at 2.94 to 3.22 Å. Form D, which is 1.74 eV higher, is at (0.03, 0.50, 0.04), with 6 O at 2.34 to 2.51 Å, 6 Ti at 3.04 to 3.15 Å and 2 Pb at 2.92 to 3.13 Å. In r²SCAN+rVV10, form A is the lowest, and form B is 0.02 eV higher, form C is 0.05 eV higher and form D is 1.71 eV higher. Energies are counted from the interstitial's lowest form, and the potential's values, in the same supercell, are in brackets. Those values, all of the potential's other figures below and the lengths of the hops come from structures that the potential relaxed and DFT didn't. The interstitial's hops calculated in r²SCAN+rVV10 are one from form C to form D, in which 2 atoms move together, by 2.45 and 2.05 Å, with its saddle at 1.89 eV (1.84); one from form A to form D, in which 2 atoms move, but not in step, by 3.32 and 1.66 Å, at 1.91 eV (1.94); one from form C to form D, in which 2 atoms move together, by 3.02 and 2.71 Å, at 1.92 eV (1.95). The potential's own energies, on structures that it relaxed and DFT didn't, give 1.84 eV in this supercell. Taken as they stand, DFT's give a path in all three directions at 1.89 eV. That figure is at best an upper limit, and doesn't count as a value. The path also needs 3 other kinds of hop, with lower saddles, which only the potential calculated. As the potential relaxes it, form D has equivalent places 0.7 Å apart, which the search counts as one. No saddle was sought for the step between them, so if the path needs that step, the barrier may be higher. Within one search, any second potential only recalculates the energies, with no atom moved, and its figures aren't given here."]}, "run_times": {"this_calculation": ["The learned potential PET-MAD, relaxations and nudged elastic bands for an interstitial's hops, then single points of the smaller cell in PET-OMat (79 atoms, at least 31 paths, minima and saddles relaxed again with 313 atoms): 4.5 h on 16 vCPUs (AMD EPYC).", "The learned potential PET-OMat, relaxations and nudged elastic bands for an interstitial's hops, then single points of the smaller cell in PET-MAD (79 atoms, at least 30 paths, minima and saddles relaxed again with 313 atoms): 2.0 h on 16 vCPUs (AMD EPYC).", "The learned potential PET-OMat, finite-difference Hessian to precondition DFT's steps, 7 runs (79 atoms): 76 to 99 s each on 4 vCPUs (AMD EPYC), summing to 10 min.", "r²SCAN+rVV10 single point, 18 runs (79 atoms, 1 k-point, charged cell): 25 to 43 s each on 4 vCPUs, summing to 11 min.", "Together these used 104 vCPU-hours."]}}